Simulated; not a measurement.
{"formula": "ZnTa2O6", "space_group": "P4_2/mnm", "property": "point defect", "of": {"defect": "O vacancy", "site": ["O", "4f", 0.3109, 0.3109, 0]}, "method": {"name": "r²SCAN supercell at one k-point, searched from several starting structures in PBEsol, corrected for its size, and set against HSE06's band edges", "program": "VASP 6.6.1, with our DFT code for the band edges and the permittivity, and pydefect 0.10.1 for the correction", "known_error": "Seven anion vacancies' levels were 0.6 eV from measured ones on average; formation energies were 0.5 eV off for Schottky and Frenkel pairs, nearly all in halides, and a like calculation of neutral oxygen vacancies was 0.8 eV off."}, "notes": ["Only the nearest neighbours are listed, so longer bonds may be left out. In such a compound of Ta, HSE06's gap may be too wide as well as too narrow, and the levels' depths err with it. The edges' error also passes into the formation energies of charged states, and of those with a shallow or localised carrier.", "The remaining notes are on the crystal's structure and ground state.", "In a wide-gap oxide of Ti, V, Nb, Ta, Mo or W, the gap in r²SCAN is typically 0 to 15% below the measured edge of absorption, by our tests."], "caution": "Some of these results are doubtful; see the notes after them.", "structure": {"cell": {"a": 4.739, "c": 9.188}, "sites": [["Zn", "2a", 0, 0, 0], ["Ta", "4e", 0, 0, 0.332], ["O", "4f", 0.3109, 0.3109, 0], ["O", "8j", 0.2957, 0.2957, 0.323]], "relaxed_in": "r²SCAN", "starting_structure": "a calculated one from the Materials Cloud three-dimensional crystals database, as copied in the data set Massive Atomic Diversity"}, "values": {"host_band_gap_eV": 4.47, "stable_charges": [2, 0], "further_charges_may_be_stable": true, "transition_levels": [{"charges": "+2/0", "above_valence_band_eV": 3.35, "below_conduction_band_eV": 1.12}], "formation_energy_with_fermi_level_at_valence_band_top_eV": {"+2": -4.39, "+1": -0.65, "0": 2.3}, "formation_energy_with_fermi_level_in_mid_gap_eV": 0.08, "growth_for_these_energies": {"favours_the_defect": "most", "chemical_potentials_from_elements_at_0_K_eV": {"O": -3.45}, "in_equilibrium_with": ["elemental Zn", "solid Ta₂O₅ (structure by analogy)"]}, "opposite_growth": {"chemical_potentials_from_elements_at_0_K_eV": {"O": -1.1}, "in_equilibrium_with": ["O₂ gas at 1000 K and 1 bar"], "adds_to_formation_energy_eV": 2.35}, "capture_of_a_carrier": {"charge_before": 0, "captures": "hole", "zero_phonon_line_eV": 2.95, "relaxation_energy_eV": 1.52, "mean_phonon_energy_meV": 39, "huang_rhys_factor": 39.1, "classical_barrier_to_nonradiative_capture_eV": 0.34, "emission_peak_if_radiative_eV": 1.43, "emission_width_at_300_K_eV": 0.72}}, "ground_state": {"method": "r²SCAN", "program": "our DFT code", "energy_above_hull_meV_per_atom": 7, "magnetic_order": "none"}, "notes_on_the_results": {"notes": ["Charges from +2 to 0 were calculated, in a supercell of 72 atoms whose images lie 9.5 Å apart. There, at one mean-value k-point, away from Γ, VASP relaxed eight defect structures with PBEsol, and then, with r²SCAN, the best at each charge that the defect held. A relaxation stops, often at its first step in the second functional, once it is predicted to gain under 4 meV more in the first or 8 meV in the second, and that gain is counted. One that runs out of steps may have up to 50 meV left. The size correction (after Kumagai and Oba) uses a static permittivity of 38 to 40 by axis. Of two sites it is on the one that is lowest at a charge of +2, by 0.00 eV in PBEsol. Its other charges were started only there, and on another site its levels may differ.", "Aligned by the mean electrostatic potential, HSE06's valence-band top lies 0.72 eV below r²SCAN's, and its conduction-band bottom 0.33 eV above r²SCAN's, whose gap is 3.42 eV with the supercell's settings. These values leave out spin–orbit coupling, which narrows the ground state's gap by 0.02 eV. Unless it is said below, a deep level stays put while those edges move, so its depth changes by that edge's shift.", "The level (+2/0) takes more than one electron at once (negative U), and there the charge +1 lies 0.39 eV higher.", "At a charge of +2, its 2 nearest Ta (at first 2.00 Å away) move about 0.3 Å outwards, and its nearest Zn (at first 2.08 Å away) moves about 0.15 Å outwards. At a charge of 0, one Zn atom nearby moves 1.0 Å towards the site, and then has 4 O at 2.30 to 2.43 Å.", "At a charge of 0 the defect can capture a hole from the valence-band top, which frees 2.95 eV. The atoms then move, by 7.7 amu^½ Å in mass-weighted distance, and give 1.52 eV to phonons, so the emission peaks at 1.43 eV. Of that relaxation, 0.36 eV is the correction for the cell's size, mostly for the ions' polarisation beyond it. The motion and its forces are only those within the cell. By the forces that set off that motion, the phonons' mean energy is 39 meV, and so the Huang–Rhys factor is 39. That makes the band 0.57 eV wide at half its height in the cold, and 0.72 eV at 300 K. The two states' parabolas cross 0.34 eV up, which is the classical barrier to capture without light. Any error in HSE06's gap passes into these energies. This capture is at the level (+1/0), 2.95 eV above the valence-band top and 1.52 eV below the conduction-band bottom. That isn't among the levels above, since the state at a charge of +1 misses being stable by 0.39 eV where it comes nearest. In that state, with one unpaired electron and 52% of the atoms' spin on one Zn and two Ta, its 2 nearest Ta (at first 2.00 Å away) move about 0.2 Å outwards, and its nearest Zn (at first 2.08 Å away) moves about 0.1 Å inwards. Stiff modes rule the phonons' mean energy, so the Huang–Rhys factor is a lower bound. The hole is taken from its band's edge, though by this method it first traps itself in this crystal, by 0.40 eV, which would lower the zero-phonon line by as much. In our tests in GaN, this method's emission peaks were 0.15 to 0.9 eV too low.", "No run was made at a negative charge, since the search stops where PBEsol shows no level of the defect's own for more electrons, so such a state isn't ruled out.", "O₂ is taken as no richer than at 1000 K and 1 bar, and all else is at 0 K. With the Fermi level less than 2.20 eV above the valence-band top its energy is below zero, so it would form until it had pushed the Fermi level back.", "The remaining notes are on the crystal's structure and ground state.", "The crystal lies 7 meV per atom above another structure of this formula, a measured one (COD 2002311) in space group Pbcn."]}, "run_times": {"this_property": ["Our DFT code, r²SCAN single point (18 atoms, 75 k-points): 10 s on 4 vCPUs (AMD EPYC).", "Our DFT code, HSE06 single point with band energies (18 atoms, 32 k-points, bands at 1 k-point): 25 s on 16 vCPUs (AMD EPYC).", "Our DFT code, r²SCAN single point with band energies (18 atoms, 108 k-points, bands at 4 k-points): 9 s on 4 vCPUs (AMD EPYC).", "Our DFT code, r²SCAN DFPT Γ-point phonons, permittivity and Born charges with their ground state (18 atoms, 75 k-points, further k-points of its own for the field's response): 22 s on 16 vCPUs (AMD EPYC).", "pydefect, finite-size charge corrections, 13 runs: 2 to 3 s each on 4 vCPUs (AMD EPYC), summing to 34 s.", "Its runs, timed or not, include those on the perfect crystal, and any on an element, but not those behind its hull of competing phases."]}}